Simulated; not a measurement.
{"formula": "GaCl2F", "space_group": "Pnna", "property": "refractive index and optical absorption", "method": {"name": "r²SCAN+rVV10 by independent particles, moved to HSE06's gap, without excitons, local fields, phonons or spin–orbit coupling", "program": "dft", "known_error": "In our tests on 54 crystals with direct gaps over 1.2 eV, it missed the refractive index measured below the gap by 3% on average, while Abbe numbers were about a quarter too high, and absorption near the edge was often only half the measured."}, "notes": ["Local fields would lower the index and the absorption most for light polarised perpendicular to its chains.", "The onsets rest on HSE06's gap, which is too narrow in such halides, and leave out excitons, which lower a real edge and so take back part of that error. In our tests on five, that gap lay from 1.5 eV under the measured edge of absorption to 0.3 above it.", "The remaining notes are on the crystal's structure and ground state.", "The gap of a halide in r²SCAN+rVV10 is typically 25 to 35% too narrow, by our tests."], "values": {"refractive_index_at_long_wavelengths": 1.61, "electronic_permittivity": 2.6, "refractive_index_at_589_nm": 1.63, "refractive_index_at_589_nm_by_polarisation": {"along a": 1.68, "along b": 1.63, "along c": 1.59}, "birefringence_at_long_wavelengths": 0.081, "birefringence_at_589_nm": 0.087, "abbe_number": 46, "onset_of_direct_absorption_at_1_per_μm_eV": 5.54, "onset_above_band_gap_eV": 0.17, "onset_of_direct_absorption_at_10_per_μm_eV": 6.44, "direct_absorption_at_589_nm_per_μm": 0, "efficiency_of_an_ideal_solar_cell_0.5_μm_thick_by_direct_absorption_percent": 0.0}, "structure": {"cell": {"a": 5.857, "b": 4.535, "c": 14.476}, "sites": [["Ga", "4c", 0.25, 0, 0.1602], ["Cl", "8e", -0.0123, 0.2495, 0.0994], ["F", "4d", 0.3807, 0.25, 0.25]], "relaxed_in": "r²SCAN+rVV10", "starting_structure": "a calculated one from the Alexandria database"}, "ground_state": {"method": "r²SCAN+rVV10", "program": "dft", "energy_above_hull_meV_per_atom": 57, "magnetic_order": "none"}, "notes_on_the_results": {"notes": ["Every transition is moved up by 0.97 eV, which makes the least direct gap 5.39 eV, as in HSE06. The band gap in HSE06 is 5.37 eV, and without phonons nothing is absorbed between the two.", "The transition across r²SCAN+rVV10's least direct gap, at Γ, is weak: its Kane energy 2|p|²/m is 0.15 eV, as a mean over polarisations (0.00 along a, 0.46 along b and 0.00 along c). The first transition at that point whose mean Kane energy is 1 eV or more lies 0.10 eV higher.", "Some polarisation reaches 1 per μm at 5.49 eV, and at 5.63 eV all of them do, a spread of 0.14 eV. By axis, it is first reached at 5.55 eV along a, 5.49 eV along b and 5.63 eV along c.", "Up to 12 eV, the mean ε₂, smoothed by 0.1 eV, has a peak of 3.0 at 9.6 eV."]}, "run_times": {"this_property": ["HSE06 single point with band energies (16 atoms, 18 k-points, bands at 6 k-points): 22 s on 16 vCPUs (Intel Xeon).", "r²SCAN+rVV10 single point with independent-particle optics (16 atoms, 48 k-points, 24-point k-mesh for the optics, 139 bands, k·p interpolation between the k-points): 2.4 min on 4 vCPUs (Intel Xeon).", "r²SCAN+rVV10 single point with independent-particle optics (16 atoms, 48 k-points, 1 k-point for the optics, 36 empty bands): 59 s on 4 vCPUs (Intel Xeon).", "Together these used 19 vCPU-minutes."]}}